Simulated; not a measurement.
{"formula": "Ho5V2O12", "space_group": "P-1", "property": "relaxed structure and formation energy", "method": {"name": "r²SCAN+U (U = 1 eV on V)", "program": "our DFT code", "known_error": "On oxides and halides with a U in our tests, it missed measured formation enthalpies by 0.03 eV per atom and volumes by 1% on average. Its competing phases and elements may have used any of our builds. Put on one zero, their energies agreed within 0.13 meV per atom in nine of ten, but about one magnetic run in fifty ended in another state."}, "notes": ["A learned potential took the relaxation's first steps, and DFT finished it. No distortion of lower symmetry was looked for, except any that an order of spins or orbitals brings, so the crystal may be unstable against one.", "The hull is built from a list of measured and predicted phases of these elements, in the same method. Most of those were relaxed by a learned potential and then loosely by DFT, which in a few left the potential's cell as it was.", "The energies of the metals with a U, and of O₂, F₂ and Cl₂, each have a shift that is fitted to measured formation enthalpies.", "A label such as Ho1 counts that element's sites, in the structure's order.", "The formation energy is relative to hcp Ho (taken without spin, though weak 5d moments would lower that metal by about 20 meV per atom in r²SCAN with 4f frozen), V's fitted energy and O₂'s fitted energy.", "Ho is calculated as trivalent, with its 4f electrons held in the core, so their moment and levels are left out. Its PAW file is pslibrary's, regenerated with an added f projector that was set by agreement with VASP.", "Holding 4f in the core leaves false steps in formation energy from one lanthanide to the next. In our tests against measurement, and relative to La₂O₃, the sesquioxides in plain r²SCAN are bound too weakly by 0.4 eV for each Pr, 0.25 for Nd and 0.1 for Sm, and too strongly by up to 0.1 for Tb to Er and 0.2 for Tm. Gd's and Lu's, with 4f in the valence, are 0.15 and 0.2 too weak on that scale. The steps are smaller in alloys. The energy above the hull mostly cancels these steps. A frozen 4f shell overstates the lanthanides' contraction. In our r²SCAN tests against measured cells, insulators' volumes were typically 2% too large with Pr or Nd and 1 to 2% too small with Dy to Tm, against 0.5% too large with Y, La or Lu.", "Its gap is called direct or indirect in the zone of the magnetic cell, which is twice as large as the crystal's primitive cell and folds its bands.", "In our tests on six oxides and oxyhalides of Ti or V with one d electron, the gap in r²SCAN with a U was 0.1 to 0.7 eV too narrow in three, but about 0.8 too wide in the three whose measured gaps are only 0.1 to 0.2 eV.", "r²SCAN+U can choose the wrong magnetic order, or give one to a crystal that really has none.", "A U can give moments to a compound with one d electron that really has none, as it does the metal SrVO₃, and VO₂, whose ions really pair."], "caution": "Some of these results are doubtful; see the notes after them.", "structure": {"cell": {"a": 5.722, "b": 6.66, "c": 7.214, "alpha": 105.66, "beta": 90.23, "gamma": 115.29}, "sites": [["Ho", "1a", 0, 0, 0], ["Ho", "2i", 0.3075, 0.6116, 0.1414], ["Ho", "2i", 0.3077, 0.6197, 0.6697], ["V", "2i", 0.2333, 0.0003, 0.4801], ["O", "2i", 0.0034, 0.0016, 0.6859], ["O", "2i", 0.0955, 0.6914, 0.9225], ["O", "2i", 0.101, 0.6833, 0.4235], ["O", "2i", 0.4045, 0.3066, 0.0757], ["O", "2i", 0.4171, 0.3179, 0.5806], ["O", "2i", 0.4882, 1, 0.3173]], "relaxed_in": "r²SCAN+U (U = 1 eV on V)", "before_relaxation": {"source": "a calculated one from the Alexandria database", "space_group": "C2/m", "cell": {"a": 12.173, "b": 5.767, "c": 7.291, "beta": 107.52}, "sites": [["Ho", "2a", 0, 0, 0], ["Ho", "4i", 0.3054, 0, 0.1414], ["Ho", "4i", 0.3108, 0, 0.6707], ["V", "4h", 0, 0.2332, 0.5], ["O", "4i", 0.0004, 0, 0.6872], ["O", "4i", 0.4999, 0, 0.3208], ["O", "8j", 0.1535, 0.2506, 0.0758], ["O", "8j", 0.1604, 0.2581, 0.58]]}}, "values": {"formation_energy_eV_per_atom": -3.562, "energy_above_hull_meV_per_atom": 7, "band_gap_eV": 1.07, "gap_is_direct": true, "least_direct_gap_eV": 1.07, "density_g_per_cm3": 7.83, "volume_Å3_per_atom": 12.48, "magnetic_order_without_4f_moments": "antiferromagnetic", "kind_of_order_is_decided_in_this_method": true, "net_moment_without_4f_moments_μB_per_formula_unit": 0.0, "dimensions_of_bonding": 3, "is_polar": false, "nearest_neighbours_Å": {"V–O": 1.8, "Ho–O": 2.25}, "neighbours": {"Ho1": "6 O (4 at 2.27 and 2 at 2.28 Å) [HoO₆ octahedron, angles 78 to 102°]", "Ho2 and Ho3": "7 O at 2.25 to 2.40 Å", "V": "6 O at 1.80 to 2.16 Å [VO₆ octahedron, uneven bonds, angles 81 to 100°]", "O1": "2 V at 1.80 and 1.99 Å (90° apart) and 1 Ho at 2.27 Å", "O2 and O4": "4 Ho at 2.25 to 2.29 Å", "O3 and O5": "1 V at 1.83 to 1.84 Å and 3 Ho at 2.28 to 2.40 Å", "O6": "2 V at 1.88 and 2.16 Å and 2 Ho at 2.27 and 2.30 Å"}, "shortest_distances_of_other_pairs_Å": {"V–V": 2.69, "Ho–V": 3.21, "Ho–Ho": 3.42}, "lowest_mixture_of_other_formulas": [{"formula": "HoVO4", "space_group": "I4_1/amd", "share_of_atoms": 0.474, "formation_energy_eV_per_atom": -3.249, "structure_is_from": "the Materials Project"}, {"formula": "Ho2O3", "space_group": "Ia-3", "share_of_atoms": 0.395, "formation_energy_eV_per_atom": -4.035, "structure_is_from": "the Materials Project"}, {"formula": "HoVO3", "space_group": "Pnma", "share_of_atoms": 0.132, "formation_energy_eV_per_atom": -3.327, "structure_is_from": "the Materials Project"}], "energy_above_that_mixture_meV_per_atom": 7}, "notes_on_the_results": {"notes": ["The crystal's relaxation began in space group C2/m with 19 atoms in the primitive cell, and didn't keep that symmetry.", "Through its 6 O, Ho1 shares edges with 2 Ho, and corners with 8 Ho (Ho–O–Ho 123 to 124°) and 4 V. Through its 7 O, Ho2 shares edges with 7 Ho and 2 V, and corners with 3 Ho. Through its 7 O, Ho3 shares edges with 6 Ho and 2 V, and corners with 3 Ho and 2 V. Through its 6 O, V shares edges with 4 Ho and 2 V, and corners with 4 Ho.", "Another structure of this formula, one from Alexandria in space group C2/m, lies 1 meV per atom above the crystal, which counts as a tie, and has nearly the same volume.", "The pattern of the opposed spins is in doubt, since the order that was lowest in rougher runs seems to lack a change of structure by which the ground state gained.", "Occupations of the d shells' natural orbitals, out of 1 for each spin, with U = 1 eV on V: V, majority 0.63, 0.38, 0.34, 0.27, 0.24 and minority 0.36, 0.33, 0.24, 0.22, 0.17."]}, "run_times": {"relaxation_and_ground_state": ["The learned potential PET-OMat, first guess at the structure, which DFT may not use (19 atoms): 7 s on 4 vCPUs (Intel Xeon).", "Our DFT code, r²SCAN+U single point, 7 runs (19 atoms): from 15 s (100 k-points, light settings) to 39 s (48 k-points, spin-polarised) on 4 vCPUs (Intel Xeon), summing to 3.5 min.", "Our DFT code, r²SCAN+U single point, 31 runs (spin-polarised): from 5 s (19 atoms, 100 k-points, light settings) to 5.5 min (38 atoms, 200 k-points) on 16 vCPUs, summing to 24 min.", "Our DFT code, r²SCAN+U search for the lowest filling of the orbitals (19 atoms, 15 k-points, spin-polarised, light settings): 1.8 min on 4 vCPUs (Intel Xeon).", "Our DFT code, r²SCAN+U relaxation, 6 runs (spin-polarised): from 28 s (19 atoms, 100 k-points, 6 steps) to 5.7 min (38 atoms, 105 k-points, 6 steps) on 16 vCPUs (Intel Xeon), summing to 15 min.", "Our DFT code, r²SCAN+U single point with band energies, 2 runs (38 atoms, 200 k-points, spin-polarised): 92 s (bands at 67 k-points) and 4.0 min (bands at 107 k-points) on 16 vCPUs.", "Together these used 12 vCPU-hours."]}}